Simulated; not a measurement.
{"formula": "Cr3Pt5", "space_group": "Cmmm", "property": "Bader charges", "method": {"name": "r²SCAN, with Bader's analysis of the density", "program": "our DFT code", "known_error": "In our tests on over 100 crystals, our DFT code's and VASP's mean charges of an element differed by 0.01 e in the median, and by about 0.3 e at most, in perchlorates, where our DFT code's match a calculation with all the electrons."}, "notes": ["Sites are numbered by element in the order of the structure's list, and are given only where an element's atoms differ by 0.05 e or more.", "A Bader charge is not an oxidation state: in a salt it's usually smaller, and in an alloy it also counts how the atoms share the space.", "Our own script averages the atoms' charges, and gives any maximum of the density on a bond between two like atoms of a non-metal or metalloid to those atoms.", "Electrons between the atoms, as in an electride, count as an atom's unless the density has a maximum there.", "The values leave out spin–orbit coupling.", "The remaining notes are on the crystal's structure and ground state.", "r²SCAN puts the magnetic metals Cr, Fe and Co too low in energy beside many of their compounds, so one that has been made can seem unstable, most of all where that element is among its competing phases.", "r²SCAN can give a metal moments that are too large, or that the real one lacks, and can choose the wrong order.", "r²SCAN's large moments on Cr made several metals' volumes over 5% too large in our tests."], "values": {"mean_charges_e": {"Cr": 1.05, "Pt": -0.63}, "charges_of_unlike_sites_e": {"Cr1": 1.0, "Cr2": 1.08, "Pt1": -0.43, "Pt2": -0.66, "Pt3": -0.7}, "mean_basin_volumes_Å3": {"Cr": 9.9, "Pt": 17.4}}, "structure": {"cell": {"a": 7.766, "b": 7.704, "c": 3.902}, "sites": [["Cr", "2a", 0, 0, 0], ["Cr", "4h", 0.2548, 0, 0.5], ["Pt", "2b", 0.5, 0, 0], ["Pt", "4e", 0.25, 0.25, 0], ["Pt", "4j", 0, 0.2399, 0.5]], "relaxed_in": "r²SCAN", "starting_structure": "a calculated one from the Alexandria database"}, "ground_state": {"method": "r²SCAN", "program": "our DFT code", "energy_above_hull_meV_per_atom": 27, "magnetic_order": "ferrimagnetic"}, "run_times": {"this_property": ["Our DFT code, r²SCAN single point with Bader charges (8 atoms, 800 k-points, spin-polarised): 31 s on 16 vCPUs (AMD EPYC)."]}}